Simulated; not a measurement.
{"material": "amorphous Si₄₃N₂₇H₂₁C₉ at 2.401 g/cm³", "family": "covalent amorphous films", "design": {"base": "Si", "second": "C", "second_percent": 9, "third": "H", "third_percent": 21, "fourth": "N", "fourth_percent": 27, "packing": 93}, "nominal_atomic_percent": {"C": 9.0, "H": 21.0, "N": 27.0, "Si": 43.0}, "method": "One cell of this glass, which learned potentials quenched from the melt and DFT then relaxed. One cell's values scatter about the glass's. Springs hindered gas molecules from forming while it was hot, and where there is Si they also hinder any O from bonding to C or H. The density is an input. So fast a quench leaves far more dangling bonds than a real film has, and the composition may really crystallise or unmix. VASP then calculated the cells in r²SCAN+rVV10 at one k-point, without spin. A learned potential proposes how the ions follow a strain or a field, and directions in which it slides are pinned. That can leave one cell's modulus a fifth too high. The moduli are Voigt's averages, an upper bound. Neighbours are counted within 0.4 Å of the sum of their covalent radii but not across four-membered rings, and their means are over the atoms other than hydrogen. The mean bond length averages each kind of bond's median, and leaves out bonds to hydrogen. The formation energy is from the elements' crystals and molecules, with no correction. The electrons' responses are plain r²SCAN's. The spectrum is of independent electrons on a finer mesh, with the empty bands raised by HSE06's shift. The index is at 633 nm, from ε∞ in a finite field, with that spectrum's dispersion.", "check_against_measurements": {"summary": "Against measurements on deposited films, at their measured densities, this method's mean error, and its root-mean-square error in a change, were: Young's modulus 15% high and 31% (9 cases, and 4 with no value); index 31% high and 76% (10 cases, and 7 with no value); dielectric constant κ 4% low and 23% (13 cases, and 1 with no value). Over amorphous materials of all sorts, they were 1% high and 2% for 50 bond lengths, and 1% high and 13% for 53 coordination numbers. The index did no better than predicting no change. No formation energy or thermal conductivity was compared.", "properties": {"Young's modulus": {"bar": "missed, with an error in a change of 31%, against a bar of 22% and 143% for predicting no change", "least_change_taken_as_resolved": "37%"}, "dielectric constant κ": {"bar": "missed, with an error in a change of 23%, against a bar of 15% and 40% for predicting no change", "least_change_taken_as_resolved": "27%"}, "mean bond length": {"bar": "missed, with an error in a change of 2.7% among films, against a bar of 2% and 22% for predicting no change", "least_change_taken_as_resolved": "4%"}, "mean coordination number": {"bar": "missed, with an error in a change of 13% (15% among films), against a bar of 10% and 69% for predicting no change", "least_change_taken_as_resolved": "17%"}}, "failed": {"refractive index": "an error in a change of 76%, against a bar of 3.5% and 18% for predicting no change"}}, "atoms_in_the_cell": {"C": 11, "H": 24, "N": 32, "Si": 51}, "density_g_per_cm3": 2.401, "youngs_modulus_gpa": 128.372, "mean_coordination": 3.638, "mean_bond_length_angstrom": 1.862, "formation_energy_ev_per_atom": -0.42, "pressure_gpa": -1.958, "bulk_modulus_gpa": 75.526, "shear_modulus_gpa": 52.753, "hse06_gap_between_levels_at_gamma_ev": 0.223, "failures": ["It gave no response to a field. Its gap in r²SCAN is under 0.25 eV, which is too narrow for a finite field."], "structure_from_the_learned_potential": {"cubic_cell_side_angstrom": 11.21, "positions_angstrom": {"C": [[8.862, 3.064, 9.914], [10.362, 9.725, 1.145], [9.357, 1.466, 1.252], [3.04, 3.251, 8.739], [3.484, 8.921, 8.75], [0.69, 2.359, 10.679], [6.581, 1.862, 0.392], [10.144, 0.223, 9.517], [4.991, 10.836, 10.793], [6.273, 5.898, 3.434], [9.393, 7.213, 2.921]], "H": [[6.672, 9.099, 9.285], [1.605, 8.672, 1.747], [5.086, 6.495, 0.999], [1.792, 9.275, 4.588], [9.094, 5.837, 10.224], [3.706, 7.78, 4.27], [10.66, 3.756, 7.931], [3.171, 9.048, 0.23], [9.388, 8.744, 9.998], [0.997, 8.871, 10.619], [0.146, 5.208, 9.692], [4.491, 1.556, 2.347], [4.055, 10.421, 2.202], [7.253, 7.424, 1.211], [9.377, 8.176, 7.896], [3.602, 9.802, 6.112], [4.582, 1.056, 4.394], [5.468, 8.756, 1.218], [1.854, 7.539, 6.961], [5.734, 9.651, 7.223], [8.06, 1.33, 4.831], [1.576, 6.725, 4.64], [1.118, 3.988, 4.837], [6.607, 10.673, 4.924]], "N": [[6.669, 10.891, 2.291], [1.396, 0.89, 7.662], [3.139, 5.824, 2.612], [4.946, 3.997, 1.705], [2.039, 4.782, 0.211], [7.884, 10.53, 11.139], [9.544, 4.559, 1.265], [2.302, 3.091, 2.455], [9.512, 10.581, 6.746], [5.64, 2.342, 9.26], [8.924, 10.151, 3.8], [8.078, 6.751, 5.536], [10.128, 5.374, 5.218], [0.454, 5.257, 2.768], [0.524, 9.374, 8.145], [6.77, 8.409, 3.708], [10.638, 8.19, 5.637], [7.446, 3.31, 2.658], [8.342, 4.875, 7.655], [7.671, 3.856, 5.284], [4.98, 3.701, 4.682], [6.987, 4.768, 0.139], [1.946, 10.997, 10.161], [3.112, 2.189, 6.248], [0.09, 6.836, 0.528], [10.228, 3.012, 3.662], [3.509, 2.262, 0.081], [6.064, 1.796, 6.396], [2.085, 6.897, 9.467], [7.235, 0.481, 8.792], [4.295, 0.368, 7.975], [8.783, 2.055, 7.247]], "Si": [[0.703, 11.002, 8.86], [4.827, 3.926, 8.921], [4.061, 4.99, 5.604], [9.005, 0.462, 7.993], [8.674, 4.65, 10.975], [7.686, 2.262, 5.906], [4.812, 5.654, 2.202], [10.437, 5.995, 1.812], [1.095, 5.954, 10.548], [9.237, 3.491, 8.177], [4.652, 2.159, 5.354], [4.946, 1.466, 10.803], [2.987, 1.507, 7.896], [6.66, 5.337, 8.066], [5.819, 5.576, 10.237], [4.282, 9.89, 7.421], [1.371, 0.901, 0.237], [1.81, 8.197, 8.284], [7.298, 2.116, 9.938], [1.926, 4.737, 1.985], [3.873, 7.07, 9.139], [7.67, 0.564, 1.156], [9.474, 10.03, 10.723], [9.179, 3.103, 2.275], [6.648, 10.389, 9.988], [3.36, 9.953, 10.288], [10.308, 9.022, 7.138], [1.794, 1.347, 2.768], [5.806, 1.168, 7.927], [2.209, 3.263, 10.485], [9.997, 10.884, 5.01], [6.584, 4.149, 3.97], [1.157, 2.017, 6.268], [9.932, 9.057, 2.818], [5.284, 10.203, 1.416], [9.648, 7.013, 4.818], [7.485, 7.184, 2.649], [11.099, 4.423, 4.174], [0.529, 8.521, 0.737], [6.51, 3.514, 1.228], [0.318, 9.268, 4.496], [11.067, 1.534, 4.164], [10.187, 1.857, 10.645], [10.81, 0.305, 1.662], [2.468, 3.87, 7.004], [6.485, 7.15, 4.913], [7.209, 10.066, 3.727], [3.815, 2.717, 1.758], [5.16, 6.597, 6.84], [8.559, 5.148, 5.956], [2.969, 6.483, 4.217]]}}, "structure_relaxed_by_dft": {"cubic_cell_side_angstrom": 11.21, "positions_angstrom": {"C": [[8.885, 3.054, 9.908], [10.273, 9.653, 1.14], [9.304, 1.452, 1.219], [3.056, 3.279, 8.778], [3.464, 8.971, 8.732], [0.69, 2.324, 10.722], [6.573, 1.862, 0.38], [10.125, 0.198, 9.537], [4.972, 10.842, 10.804], [6.281, 5.906, 3.429], [9.398, 7.165, 2.931]], "H": [[6.608, 9.103, 9.236], [1.589, 8.719, 1.698], [5.11, 6.531, 0.981], [1.782, 9.206, 4.558], [9.146, 5.834, 10.192], [3.715, 7.809, 4.29], [10.653, 3.815, 7.895], [3.224, 8.965, 0.215], [9.312, 8.718, 9.954], [0.91, 8.858, 10.579], [0.168, 5.214, 9.673], [4.597, 1.591, 2.346], [4.036, 10.418, 2.221], [7.299, 7.419, 1.188], [9.358, 8.198, 7.889], [3.478, 9.94, 6.115], [4.568, 1.077, 4.37], [5.468, 8.751, 1.204], [1.853, 7.55, 6.961], [5.661, 9.692, 7.109], [8.097, 1.301, 4.825], [1.582, 6.765, 4.612], [1.121, 3.879, 4.841], [6.577, 10.648, 4.95]], "N": [[6.67, 10.88, 2.293], [1.446, 0.883, 7.751], [3.164, 5.876, 2.612], [5.004, 4.044, 1.709], [2.047, 4.787, 0.228], [7.837, 10.518, 11.125], [9.555, 4.541, 1.253], [2.436, 3.153, 2.509], [9.536, 10.598, 6.72], [5.681, 2.382, 9.233], [8.904, 10.093, 3.835], [8.081, 6.729, 5.525], [10.115, 5.312, 5.201], [0.473, 5.218, 2.783], [0.517, 9.399, 8.14], [6.764, 8.399, 3.686], [10.639, 8.164, 5.633], [7.45, 3.329, 2.647], [8.28, 4.835, 7.645], [7.653, 3.841, 5.268], [4.974, 3.723, 4.71], [7.027, 4.756, 0.1], [1.915, 10.987, 10.286], [3.122, 2.192, 6.278], [0.1, 6.815, 0.544], [10.212, 2.957, 3.609], [3.582, 2.345, 0.08], [6.078, 1.794, 6.383], [2.093, 6.932, 9.489], [7.236, 0.484, 8.79], [4.319, 0.417, 8.028], [8.789, 2.045, 7.25]], "Si": [[0.713, 11.02, 8.938], [4.805, 3.949, 8.981], [4.049, 4.997, 5.638], [9.023, 0.452, 7.995], [8.717, 4.647, 10.95], [7.704, 2.246, 5.894], [4.834, 5.689, 2.201], [10.457, 5.96, 1.823], [1.107, 5.952, 10.557], [9.242, 3.487, 8.17], [4.646, 2.162, 5.359], [4.953, 1.48, 10.795], [3.014, 1.552, 7.959], [6.634, 5.356, 8.089], [5.812, 5.574, 10.289], [4.227, 9.972, 7.396], [1.298, 0.869, 0.412], [1.796, 8.226, 8.284], [7.312, 2.121, 9.944], [1.964, 4.746, 2.003], [3.882, 7.129, 9.178], [7.648, 0.558, 1.146], [9.422, 9.983, 10.717], [9.166, 3.08, 2.247], [6.61, 10.382, 9.974], [3.334, 9.958, 10.322], [10.307, 9.03, 7.125], [1.878, 1.412, 2.717], [5.831, 1.198, 7.924], [2.208, 3.246, 10.519], [9.996, 10.915, 4.976], [6.573, 4.151, 3.952], [1.181, 1.905, 6.265], [9.893, 9.01, 2.826], [5.271, 10.198, 1.433], [9.664, 6.966, 4.818], [7.502, 7.167, 2.636], [11.106, 4.338, 4.173], [0.491, 8.515, 0.717], [6.536, 3.52, 1.202], [0.307, 9.254, 4.496], [11.055, 1.411, 3.837], [10.19, 1.818, 10.67], [10.725, 0.24, 1.707], [2.435, 3.875, 7.01], [6.491, 7.151, 4.899], [7.19, 10.059, 3.743], [3.897, 2.752, 1.761], [5.187, 6.625, 6.826], [8.541, 5.124, 5.946], [2.984, 6.507, 4.222]]}}, "run_times": ["melt and quenches on learned NEPs in LAMMPS, and an anneal on PET-MAD-S 1.6, 6 runs (116 to 118 atoms): 4,408 to 4,703 s each on 4 vCPUs (AMD EPYC).", "r²SCAN+rVV10 relaxation in VASP, 6 runs (116 to 118 atoms): 331 to 1,464 s each on 16 vCPUs (AMD EPYC, Intel Xeon).", "r²SCAN response to a field in VASP, 3 runs (116 to 117 atoms): 1,070 to 1,797 s each on 16 vCPUs (AMD EPYC, Intel Xeon).", "r²SCAN response to a field in VASP (again, by damped steps, as the Born charges had missed their sum rule) (116 atoms): 3,234 s on 16 vCPUs (Intel Xeon).", "r²SCAN+rVV10 force constants in VASP, 3 runs (116 to 117 atoms): 461 to 767 s each on 16 vCPUs (AMD EPYC).", "r²SCAN+rVV10 elastic constants in VASP, 6 runs (116 to 118 atoms): 694 to 1,397 s each on 16 vCPUs (AMD EPYC, Intel Xeon).", "HSE06 levels in VASP, 4 runs (116 to 118 atoms): 121 to 399 s each on 16 vCPUs (AMD EPYC).", "r²SCAN optical spectrum in VASP, 4 runs (116 to 118 atoms): 350 to 727 s each on 16 vCPUs (AMD EPYC, Intel Xeon).", "r²SCAN response to a field in VASP, with no result: 65 s on 16 vCPUs (Intel Xeon)."]}